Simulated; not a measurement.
{"formula": "TiPdAgIn", "space_group": "F-43m", "property": "plasma frequency and Fermi velocity", "method": {"name": "r²SCAN", "program": "The DFT code and BoltzTraP2 26.3.1", "known_error": "In our tests on 28 metals, its plasma frequencies missed the measured ones by 13% in the median and were mostly too high, most of all in the magnets Fe and FeSn, at 1.7 and 2.6 times the measured."}, "notes": ["BoltzTraP2 interpolated the bands from 104 irreducible k-points. The sums over the Fermi surface are at 300 K, without spin–orbit coupling. The plasma frequency is Drude's, unscreened. All electrons are taken to have one mean free path λ, which isn't calculated. Correlations that make electrons heavier are left out."], "structure": {"cell": {"a": 6.49}, "sites": [["Ti", "4a", 0, 0, 0], ["Pd", "4c", 0.25, 0.25, 0.25], ["Ag", "4d", 0.75, 0.75, 0.75], ["In", "4b", 0.5, 0.5, 0.5]], "relaxed_in": "r²SCAN", "starting_structure": "a calculated one from the Alexandria database"}, "values": {"plasma_frequency_eV": 3.32, "rms_fermi_velocity_1e5_m_per_s": 3.84, "resistivity_times_mean_free_path_1e-16_ohm_m2": 17.5}, "ground_state": {"method": "r²SCAN", "program": "dft", "energy_above_hull_meV_per_atom": 50, "magnetic_order": "none"}, "notes_on_the_results": {"notes": ["On their own k-mesh, these sums have 0.49 states per eV and atom at the Fermi level."]}, "run_times": {"this_property": ["r²SCAN single point with band energies, 3 runs (4 atoms, 9×9×9 k-mesh): from 7 s (bands at 104 k-points) to 19 s (bands at 320 k-points) on 4 vCPUs (AMD EPYC), summing to 34 s.", "BoltzTraP2, band interpolation and Boltzmann transport, 2 runs (4 atoms, 4 bands): 4 s (47 irreducible k-points) and 4 s (104 irreducible k-points) on 4 vCPUs (AMD EPYC).", "Together these used 2.8 vCPU-minutes."]}}